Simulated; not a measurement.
{"title": "First ligand exchange, on hydroxylated MgO(111), with 13.1 bridging OH per nm²: SiH₃(NiPr₂) binds at O–H and loses NiPr₂ as HNiPr₂", "sort": "first ligand exchange", "process": "Steps of this sort occur in a precursor's half-cycle of atomic layer deposition. These molecules and this surface are one of many combinations that were calculated for comparison, and need not be a working process.", "equation": "O–H* + SiH₃(NiPr₂) → O–SiH₃* + HNiPr₂", "notation": "A star marks what is bound to the surface. NiPr₂ is diisopropylamido.", "surface": "hydroxylated MgO(111), with 13.1 bridging OH per nm²", "molecules": ["SiH₃(NiPr₂), (diisopropylamino)silane (DIPAS)", "HNiPr₂, diisopropylamine"], "series": [{"series": "on several surfaces: SiH₃(NiPr₂) binds at X–H and loses NiPr₂ as HNiPr₂", "what_changes": "the surface", "here": "hydroxylated MgO(111), with 13.1 bridging OH per nm²"}], "method": {"slab": "The slab was cut from the bulk crystal, with 3 layers of Mg, of which the lowest is held. Both its outer planes are of OH. The cell has r²SCAN+rVV10's own lattice constants. For this record DFT relaxed all but the 36 held atoms of the slab's 108 (Mg₃₆H₂₄O₄₈), in a periodic cell of 10.28 by 10.28 Å at 120° (0.91 nm²) that is 27.5 Å high. Any DFT that went into making the slab beforehand, as for its lattice constants, was done in our DFT code, another plane-wave PAW code.", "dft": "Plane-wave PAW DFT in VASP 6.6.1, with a cutoff of 500 eV, the Γ point alone, Gaussian smearing of 0.01 eV and a dipole correction. Each gas is one molecule in a box, at the same cutoff. The PAW datasets are VASP's C_GW_new, H_GW, Mg, N_GW_new, O_GW_new and Si, whose projectors are applied in real space on slabs. Structures were converged on r²SCAN+rVV10's own forces, to 0.03 eV/Å unless a doubt says otherwise, by our optimiser, in which a learned potential only chooses the next point. Each energy is then a single point from a fresh start, with its total moment held at a whole number. Where a closed shell on a slab had orbitals that polarise easily, or a narrow gap, a start with opposed moments was tried too, and a triplet if that won, if the gap was narrow or, in r²SCAN+rVV10, if one atom had filled and empty levels close together. A molecule with a small gap was tried at other total moments. Other methods began from r²SCAN+rVV10's moments, and on a slab kept an open shell's total. The lowest state is given, and that search can miss a lower one. The values in HSE06-D3(BJ), rev-vdW-DF2 and RPBE are such single points on r²SCAN+rVV10's structures, and not those methods' own minima or saddles. RPBE has no dispersion term, so can put a state that dispersion binds, as it does a large adsorbed molecule, far too high. Short launches in RPBE start each run, seed its spins, and print the charges of r²SCAN+rVV10's orbitals, which they then hold still. Their energies and forces, of which VASP can warn, aren't used.", "search": "Paths were searched with the potential PET-MAD (PET-MAD-S 1.6, learned from r²SCAN without spin), with D3(BJ) added. From 3 choices of reacting atoms it relaxed 257 poses with the bonds half made, tried to climb from 33 of them to saddles, and drove the bonds from 20 other starts, and found 40 paths, repeats included. The choices were of these sorts: at an OH bonded to three Mg, with that group's own hydrogen; at an OH bonded to three Mg, with the proton of a neighbour, an OH bonded to three Mg. A second learned potential made 167 further searches for saddles and relaxed 200 poses of the adsorbed gas. The path that is given began as the second potential's proposal. 9 of the lowest paths were then tried in DFT. Each saddle has a negative curvature in DFT, and was followed down on both sides. A lower path, or another reaction altogether, may exist. Any barrier between the gas and the path's start wasn't searched for in DFT.", "zero_point_terms": "They are harmonic, from the vibrations of 18 atoms at and around the reacting bonds, with all the others held. Each is for r²SCAN+rVV10's own states, and needn't suit a method whose value is between others. None is given for a value whose free molecule isn't wholly among those atoms. DFT's are from central differences of 0.03 Å, which soften the turning of an X–H, so that a free H₂'s or HF's reads up to about 200i cm⁻¹. "}, "known_errors": ["This sort of step missed our check against measurements. Against 4 measured apparent activation energies, of silanes with silica's OH and of water with Al–CH₃, with zero-point terms added, r²SCAN+rVV10 was off by 0.27 eV on average (31% of their mean size), and too low in 2. On the same structures the error was 0.26 eV (30%) in HSE06-D3(BJ), 0.28 eV (33%) in rev-vdW-DF2, 0.48 eV (56%) in RPBE. Of 5 differences over 0.3 eV between those cases, r²SCAN+rVV10 had the right sign in 3, and was off by 0.45 eV (55%) on average. One reference was measured in supercritical CO₂, and one is our slope through two measured rates. No barrier of a metal precursor, or on a nitride, was checked. As a rough test of energies, one molecule's ligand exchanges in r²SCAN+rVV10 released this share of a whole cycle's measured heat, which includes the film's condensation: 72% for Al₂O₃. These checks, and any counts of repeated searches, are from calculations in our DFT code, another code. On our DFT code's structures for 81 cases, VASP's barriers and energies differed from that code's by a mean 0.016 eV in r²SCAN+rVV10 (1.4% of their mean size), by 0.009 eV or less in HSE06-D3(BJ) and RPBE (under 1%), and by 0.031 eV in rev-vdW-DF2 (3%). In the 38 quickest of 64 cases that were repeated whole, r²SCAN+rVV10's values differed by a median 0.013 eV (1%). But three of those searches ended with another path or site, and had values up to fourfold, or 1.5 eV, apart.", "In 97 random steps of this kind, searched with one potential, a second search with twice the tries found a path more than 0.1 eV lower, or one with no barrier, in 16, where barriers averaged 0.9 eV. Three slower ones hadn't ended, and neither search can find a mechanism that wasn't among its routes.", "In our DFT code, a finer k-mesh moved barriers and reaction energies by under 0.01 eV on average (under 1%), and by 0.17 eV at most.", "Energies are electronic ones, extrapolated to no smearing, with no zero-point, thermal or entropy terms and no spin–orbit coupling. They hold for this slab and coverage, and the slab's size wasn't varied for this case."], "doubts": ["Some of these results are doubtful; see the notes after them."], "reacting_bonds": {"site_and_mechanism": "at an OH bonded to three Mg, with the proton of a neighbour, an OH bonded to three Mg", "bonds_to_form": ["H106–N116", "Si109–O91"], "bonds_to_break": ["O94–H106"], "pairs_that_the_search_drew_together": ["H103–O94"], "bonds_free_to_break_or_stay": ["Si109–N116", "O91–H103"]}, "outcome": "Two saddles were found on the path.", "values": [{"quantity": "barrier", "definition": "The energy of saddle 1 less that of the adsorbed complex. It's the path's largest rise from a minimum to a later saddle. The path itself starts 0.45 eV above the latter, and no barrier between those two was calculated. In RPBE, another of the path's saddles or minima gives a larger value, which is the one given.", "eV": {"r²SCAN+rVV10": 0.83, "HSE06-D3(BJ)": 0.76, "rev-vdW-DF2": 0.79, "RPBE": 1.38}, "agreement": "The slab's 3 methods with dispersion span 0.07 eV, or 8% of r²SCAN+rVV10's value.", "zero_point_term_to_add_eV": {"r²SCAN+rVV10": -0.05}}, {"quantity": "saddle's energy from the gas", "definition": "The energy of saddle 1 less that of the reactants apart. It's negative where the saddle lies below the gas's level. In RPBE, another of the path's saddles or minima gives a larger value, which is the one given.", "eV": {"r²SCAN+rVV10": 0.27, "HSE06-D3(BJ)": 0.03, "rev-vdW-DF2": 0.31, "RPBE": 1.74}, "agreement": "The slab's 3 methods with dispersion agree on the sign, and span 0.28 eV, or 104% of r²SCAN+rVV10's value. RPBE, without dispersion, has the same sign as r²SCAN+rVV10."}, {"quantity": "reverse barrier", "definition": "The energy of saddle 1 less that of the path's end. It's the largest such rise on the way back from the path's end. In RPBE, another of the path's saddles or minima gives a larger value, which is the one given.", "eV": {"r²SCAN+rVV10": 1.95, "HSE06-D3(BJ)": 1.94, "rev-vdW-DF2": 1.85, "RPBE": 2.14}, "agreement": "The slab's 3 methods with dispersion span 0.10 eV, or 5% of r²SCAN+rVV10's value.", "zero_point_term_to_add_eV": {"r²SCAN+rVV10": -0.11}}, {"quantity": "largest rise", "definition": "Each method's own largest rise from one state to a later one, between the reactants and the products, among the states that it calculated. In r²SCAN+rVV10 it's from the adsorbed complex to saddle 1.", "eV": {"r²SCAN+rVV10": 0.83, "HSE06-D3(BJ)": 0.76, "rev-vdW-DF2": 0.79, "RPBE": 1.74}, "agreement": "The slab's 3 methods with dispersion span 0.07 eV, or 8% of r²SCAN+rVV10's value.", "zero_point_term_to_add_eV": {"r²SCAN+rVV10": -0.05}}, {"quantity": "adsorption energy", "definition": "The energy of the adsorbed complex less that of the reactants apart. It's negative where the gas binds, before it reacts. Only places near the reacting sites were searched.", "eV": {"r²SCAN+rVV10": -0.55, "HSE06-D3(BJ)": -0.73, "rev-vdW-DF2": -0.48, "RPBE": 0.36}, "agreement": "The slab's 3 methods with dispersion agree on the sign, and span 0.25 eV, or 45% of r²SCAN+rVV10's value. RPBE, without dispersion, has the opposite sign to r²SCAN+rVV10."}, {"quantity": "reaction energy", "definition": "The energy of the products apart less that of the reactants apart. It's negative where the step releases energy. The surface after was relaxed from this path's end, and may not be in its lowest form.", "eV": {"r²SCAN+rVV10": -1.2, "HSE06-D3(BJ)": -1.31, "rev-vdW-DF2": -1.12, "RPBE": -0.89}, "agreement": "The slab's 3 methods with dispersion agree on the sign, and span 0.19 eV, or 16% of r²SCAN+rVV10's value. RPBE, without dispersion, has the same sign as r²SCAN+rVV10."}, {"quantity": "reaction energy before anything leaves", "definition": "The energy of the path's end less that of the reactants apart.", "eV": {"r²SCAN+rVV10": -1.67, "HSE06-D3(BJ)": -1.9, "rev-vdW-DF2": -1.54, "RPBE": -0.4}, "agreement": "The slab's 3 methods with dispersion agree on the sign, and span 0.36 eV, or 22% of r²SCAN+rVV10's value. RPBE, without dispersion, has the same sign as r²SCAN+rVV10."}, {"quantity": "desorption energy of what leaves", "definition": "The energy of the products apart less that of the path's end. It includes the surface's relaxation afterwards, and no barrier to it was searched for.", "eV": {"r²SCAN+rVV10": 0.47, "HSE06-D3(BJ)": 0.59, "rev-vdW-DF2": 0.42, "RPBE": -0.49}, "agreement": "The slab's 3 methods with dispersion agree on the sign, and span 0.17 eV, or 36% of r²SCAN+rVV10's value. RPBE, without dispersion, has the opposite sign to r²SCAN+rVV10."}], "rate_constants": {"about": "log₁₀ of rates in s⁻¹ over one saddle at one site, by harmonic transition-state theory. Each takes its method's energies, and r²SCAN+rVV10's quantum vibrations of the atoms that the zero-point terms cover, with those under 50 cm⁻¹ raised to that. The spread is that of the methods with dispersion. It isn't the whole error, since tunnelling, other paths, anharmonic motion and the other atoms' entropy are left out. None is given where a barrier is too low for the theory, or from a molecule that the method binds by under 3kT. They haven't been checked against measurements, and aren't rates of growth or etching.", "tables": [{"of": "From the adsorbed complex over saddle 1. The molecule can desorb instead, so this doesn't rank gases by how readily they react. In RPBE another saddle or minimum gives a larger rise, so there the step is probably slower.", "rates": [{"celsius": 100, "log10_per_second": {"r²SCAN+rVV10": 1.3, "HSE06-D3(BJ)": 2.2, "rev-vdW-DF2": 1.8, "RPBE": null}, "spread_in_decades": 0.9}, {"celsius": 200, "log10_per_second": {"r²SCAN+rVV10": 3.4, "HSE06-D3(BJ)": 4.1, "rev-vdW-DF2": 3.8, "RPBE": null}, "spread_in_decades": 0.7}, {"celsius": 300, "log10_per_second": {"r²SCAN+rVV10": 4.8, "HSE06-D3(BJ)": 5.3, "rev-vdW-DF2": 5.1, "RPBE": null}, "spread_in_decades": 0.5}, {"celsius": 400, "log10_per_second": {"r²SCAN+rVV10": 5.7, "HSE06-D3(BJ)": 6.2, "rev-vdW-DF2": 6.0, "RPBE": null}, "spread_in_decades": 0.5}]}, {"of": "Backwards from the path's end over saddle 1. The molecule can desorb instead, so this doesn't rank gases by how readily they react. In RPBE another saddle or minimum gives a larger rise, so there the step is probably slower.", "rates": [{"celsius": 100, "log10_per_second": {"r²SCAN+rVV10": -13.0, "HSE06-D3(BJ)": -12.8, "rev-vdW-DF2": -11.7, "RPBE": null}, "spread_in_decades": 1.3}, {"celsius": 200, "log10_per_second": {"r²SCAN+rVV10": -7.8, "HSE06-D3(BJ)": -7.7, "rev-vdW-DF2": -6.8, "RPBE": null}, "spread_in_decades": 1.0}, {"celsius": 300, "log10_per_second": {"r²SCAN+rVV10": -4.4, "HSE06-D3(BJ)": -4.3, "rev-vdW-DF2": -3.6, "RPBE": null}, "spread_in_decades": 0.8}, {"celsius": 400, "log10_per_second": {"r²SCAN+rVV10": -2.0, "HSE06-D3(BJ)": -1.9, "rev-vdW-DF2": -1.3, "RPBE": null}, "spread_in_decades": 0.7}]}]}, "notes": ["A separate search over sites and conformers found no product of this equation alone that lies more than 0.05 eV below this path's.", "HSE06-D3(BJ)'s exact exchange is on VASP's coarser grid (PRECFOCK = Fast). "], "states": {"about": "All of these are r²SCAN+rVV10's, unless a key names another method. An atom's number is its place in the cell, and a bonded neighbour is any atom within about 1.3 times the sum of the covalent radii, which at a saddle can be a mere contact. Energies count from the surface before the step, with any arriving gas far away. An imaginary wavenumber is from DFT's curvature along a direction that the optimiser's model gave, so its size is roughly a lower limit. Stiff vibrations are the harmonic ones above 1300 cm⁻¹, of the atoms around the reacting bonds alone. A slab's gap and edges are those of the whole thin slab at its k-points, surface states and underside included, so they aren't the material's own. Where a molecule has no bound empty level, its LUMO is a state of its box. The dipole is the whole cell's, and is positive where its positive end is on top. Bader's charges are from VASP's smooth valence density, in basins that critic2 found, and in tests lay up to 0.23 e from those of our DFT code (about 6% of Si's, and 10% of H's). ", "in_order": [{"state": "the surface before the step", "is": "a minimum", "lengths_Å": {"O94–H106": 0.95, "H103–O94": 3.12, "O91–H103": 0.95}, "stiff_vibrations_per_cm": [3909, 3910], "bonded_neighbours_Å": {"O91": "H103 0.95, Mg80 2.01, Mg79 2.01, Mg77 2.01", "O94": "H106 0.95, Mg82 2.01, Mg83 2.01, Mg79 2.01", "H103": "O91 0.95", "H106": "O94 0.95"}, "bader_charges_e": {"O91": -1.46, "O94": -1.46, "H103": 0.61, "H106": 0.61}, "gap_eV": {"r²SCAN+rVV10": 3.23, "HSE06-D3(BJ)": 3.84}, "band_edges_from_the_vacuum_eV": {"r²SCAN+rVV10": {"highest_filled": -3.81, "lowest_empty": -0.59}, "HSE06-D3(BJ)": {"highest_filled": -4.51, "lowest_empty": -0.67}}, "dipole_e_Å": 0.02}, {"state": "the arriving gas", "is": "a molecule of SiC₆H₁₇N", "lengths_Å": {"Si109–N116": 1.72}, "stiff_vibrations_per_cm": [1367, 1401, 2144, 2209, 2221, 2992, 3025], "bonded_neighbours_Å": {"Si109": "H111 1.48, H112 1.48, H110 1.49, N116 1.72", "N116": "C114 1.47, C117 1.47, Si109 1.72"}, "bader_charges_e": {"Si109": 2.74, "N116": -1.56}, "homo_lumo_gap_eV": {"r²SCAN+rVV10": 4.94, "HSE06-D3(BJ)": 5.33}}, {"state": "the adsorbed complex", "is": "a minimum off the path, the lowest that was found with the gas whole, which may lie at another site", "energy_eV": -0.55, "lengths_Å": {"Si109–N116": 1.72, "H111–H103": 1.96, "H129–H104": 2.04}, "bonded_neighbours_Å": {"H103": "O91 0.95", "H104": "O92 0.96", "Si109": "H111 1.48, H112 1.49, H110 1.49, N116 1.72", "H111": "Si109 1.48", "N116": "C117 1.47, C114 1.48, Si109 1.72", "H129": "C118 1.09"}, "bader_charges_e": {"H103": 0.61, "H104": 0.61, "Si109": 2.74, "H111": -0.65, "N116": -1.54, "H129": 0.07, "sum over the atoms from the gas": 0.01}, "gap_eV": {"r²SCAN+rVV10": 3.07, "HSE06-D3(BJ)": 3.62}, "dipole_e_Å": 0.07}, {"state": "the path's start", "is": "a minimum", "energy_eV": -0.1, "lengths_Å": {"H106–N116": 2.84, "Si109–O91": 1.84, "O94–H106": 0.96, "H103–O94": 2.31, "Si109–N116": 1.77, "O91–H103": 0.99}}, {"state": "saddle 1", "is": "a saddle", "energy_eV": 0.27, "lengths_Å": {"H106–N116": 2.46, "Si109–O91": 1.74, "O94–H106": 0.97, "H103–O94": 1.16, "Si109–N116": 1.79, "O91–H103": 1.32}, "angles_deg": {"O94–H106–N116": 125, "Si109–N116–H106": 92, "N116–Si109–O91": 118, "H103–O91–Si109": 95}, "imaginary_wavenumber_per_cm": 519, "bonded_neighbours_Å": {"O91": "Si109 1.74, Mg80 2.12, Mg79 2.13, Mg77 2.34", "O94": "H106 0.97, H103 1.16, Mg83 2.10, Mg79 2.12, Mg82 2.34", "H103": "O94 1.16, Mg79 1.93", "H106": "O94 0.97", "Si109": "H110 1.54, H111 1.56, H112 1.58, O91 1.74, N116 1.79", "N116": "C114 1.47, C117 1.48, Si109 1.79"}, "bader_charges_e": {"O91": -1.57, "O94": -1.41, "H103": 0.61, "H106": 0.66, "Si109": 2.9, "N116": -1.45}, "gap_eV": {"r²SCAN+rVV10": 2.58, "HSE06-D3(BJ)": 2.93}, "dipole_e_Å": -0.91}, {"state": "intermediate 1", "is": "a minimum", "energy_eV": 0.1, "lengths_Å": {"H106–N116": 1.83, "Si109–O91": 1.68, "O94–H106": 1.02, "H103–O94": 1.0, "Si109–N116": 1.85, "O91–H103": 2.5}}, {"state": "saddle 2", "is": "a saddle", "energy_eV": 0.12, "lengths_Å": {"H106–N116": 1.53, "Si109–O91": 1.68, "O94–H106": 1.11, "H103–O94": 0.99, "Si109–N116": 1.9, "O91–H103": 2.5}, "angles_deg": {"O94–H106–N116": 155, "Si109–N116–H106": 92, "N116–Si109–O91": 119, "H103–O91–Si109": 82}, "imaginary_wavenumber_per_cm": 237, "bonded_neighbours_Å": {"O91": "Si109 1.68, Mg79 2.05, Mg77 2.07, Mg80 2.07", "O94": "H103 0.99, H106 1.11, Mg79 2.17, Mg82 2.32, Mg83 2.35", "H103": "O94 0.99, Mg83 1.99", "H106": "O94 1.11", "Si109": "H110 1.53, H111 1.56, H112 1.57, O91 1.68, N116 1.90", "N116": "C114 1.49, C117 1.50, Si109 1.90"}, "bader_charges_e": {"O91": -1.64, "O94": -1.4, "H103": 0.62, "H106": 0.6, "Si109": 2.89, "N116": -1.35}, "gap_eV": {"r²SCAN+rVV10": 2.75, "HSE06-D3(BJ)": 3.07}, "dipole_e_Å": -0.75}, {"state": "the path's end", "is": "a minimum", "energy_eV": -1.67, "lengths_Å": {"H106–N116": 1.02, "Si109–O91": 1.6, "O94–H106": 2.74, "H103–O94": 0.96, "Si109–N116": 4.24, "O91–H103": 3.1}, "bonded_neighbours_Å": {"O91": "Si109 1.60, Mg77 2.07, Mg80 2.07, Mg79 2.08", "O94": "H103 0.96, Mg79 2.01, Mg83 2.01, Mg82 2.02", "H103": "O94 0.96", "H106": "N116 1.02", "Si109": "H112 1.49, H111 1.50, H110 1.50, O91 1.60", "N116": "H106 1.02, C117 1.47, C114 1.47"}, "bader_charges_e": {"O91": -1.63, "O94": -1.48, "H103": 0.64, "H106": 0.41, "Si109": 2.81, "N116": -1.15}, "gap_eV": {"r²SCAN+rVV10": 3.28, "HSE06-D3(BJ)": 3.84}, "dipole_e_Å": -0.31}, {"state": "the surface after the step", "is": "a minimum", "lengths_Å": {"Si109–O91": 1.6, "H103–O94": 0.96, "O91–H103": 3.11}, "stiff_vibrations_per_cm": [2123, 2124, 2155, 3897], "bonded_neighbours_Å": {"O91": "Si109 1.60, Mg79 2.07, Mg80 2.07, Mg77 2.07", "O94": "H103 0.96, Mg79 2.01, Mg83 2.02, Mg82 2.02", "H103": "O94 0.96", "Si109": "H110 1.50, H112 1.50, H111 1.50, O91 1.60"}, "bader_charges_e": {"O91": -1.63, "O94": -1.46, "H103": 0.62, "Si109": 2.81}, "gap_eV": {"r²SCAN+rVV10": 3.27, "HSE06-D3(BJ)": 3.79}, "band_edges_from_the_vacuum_eV": {"r²SCAN+rVV10": {"highest_filled": -4.57, "lowest_empty": -1.3}, "HSE06-D3(BJ)": {"highest_filled": -5.28, "lowest_empty": -1.49}}, "dipole_e_Å": -0.37}, {"state": "the leaving gas", "is": "a molecule of C₆H₁₅N", "lengths_Å": {"H106–N116": 1.02}, "stiff_vibrations_per_cm": [1301, 1332, 1340, 1487, 2905, 3006, 3445], "bonded_neighbours_Å": {"H106": "N116 1.02", "N116": "H106 1.02, C117 1.46, C114 1.46"}, "bader_charges_e": {"H106": 0.39, "N116": -1.15}, "homo_lumo_gap_eV": {"r²SCAN+rVV10": 5.0, "HSE06-D3(BJ)": 5.43}}]}, "structures": {"about": "Positions in Å of the reacting groups and the atoms that hold them, with the vacuum along +z. The slab is periodic in its plane, so two bonded atoms may be printed a cell apart. The minima and saddles are r²SCAN+rVV10's.", "the path's start": "Mg77 1.70 5.93 12.83; Mg79 4.28 4.39 12.83; Mg80 4.27 7.50 12.74; Mg82 6.85 2.96 12.89; Mg83 6.86 5.92 12.89; O91 3.59 5.89 14.26; O94 5.97 4.45 13.92; H103 4.53 6.21 14.31; H106 5.86 4.38 14.87; Si109 3.29 5.93 16.07; H110 2.01 6.68 16.46; H111 2.54 4.59 15.93; H112 4.11 7.25 16.05; C113 6.93 5.14 17.50; C114 5.64 5.95 17.66; C115 5.50 6.50 19.08; N116 4.45 5.22 17.20; C117 4.16 4.02 18.01; C118 2.86 4.14 18.80; C119 4.19 2.70 17.22; H120 6.92 4.22 18.10; H121 7.08 4.85 16.45; H122 7.80 5.73 17.82; H123 5.72 6.82 17.00; H124 5.41 5.70 19.82; H125 4.61 7.13 19.15; H126 6.37 7.10 19.35; H127 4.96 3.94 18.74; H128 2.00 4.24 18.12; H129 2.88 5.03 19.44; H130 2.70 3.26 19.43; H131 5.04 2.69 16.53; H132 4.29 1.85 17.90; H133 3.28 2.56 16.64", "saddle 1": "Mg77 1.73 5.93 12.86; Mg79 4.20 4.38 12.71; Mg80 4.29 7.43 12.85; Mg82 6.85 2.96 12.84; Mg83 6.88 5.98 12.87; O91 3.68 5.87 14.14; O94 5.80 4.64 14.08; H103 4.89 5.35 14.23; H106 5.86 4.28 14.98; Si109 3.44 5.98 15.86; H110 2.22 6.80 16.32; H111 2.58 4.68 15.88; H112 4.32 7.28 15.91; C113 7.09 4.91 17.36; C114 5.87 5.84 17.32; C115 5.75 6.62 18.63; N116 4.63 5.16 16.92; C117 4.22 4.11 17.88; C118 2.96 4.47 18.68; C119 4.07 2.72 17.26; H120 6.99 4.11 18.10; H121 7.26 4.44 16.38; H122 7.99 5.47 17.61; H123 6.07 6.58 16.54; H124 5.56 5.96 19.48; H125 4.92 7.33 18.56; H126 6.67 7.18 18.85; H127 5.03 4.02 18.61; H128 2.09 4.54 18.03; H129 3.09 5.43 19.19; H130 2.76 3.71 19.44; H131 4.93 2.50 16.61; H132 4.03 1.95 18.03; H133 3.16 2.64 16.66", "saddle 2": "Mg77 1.72 5.92 12.89; Mg79 4.22 4.45 12.84; Mg80 4.25 7.39 12.86; Mg82 6.85 2.96 12.88; Mg83 6.93 5.98 12.72; O91 3.44 5.90 14.05; O94 5.87 4.55 14.25; H103 5.89 5.53 14.36; H106 5.43 4.40 15.26; Si109 3.45 5.82 15.72; H110 2.30 6.48 16.48; H111 2.69 4.45 15.76; H112 4.31 7.12 15.88; C113 7.28 4.85 17.21; C114 6.00 5.67 17.09; C115 5.69 6.43 18.38; N116 4.85 4.87 16.60; C117 4.52 3.78 17.58; C118 3.17 3.90 18.28; C119 4.74 2.39 16.99; H120 7.23 4.09 17.99; H121 7.50 4.35 16.26; H122 8.13 5.50 17.46; H123 6.19 6.43 16.32; H124 5.52 5.75 19.22; H125 4.80 7.06 18.25; H126 6.53 7.08 18.65; H127 5.26 3.88 18.38; H128 2.34 3.62 17.63; H129 3.00 4.92 18.63; H130 3.16 3.24 19.15; H131 5.78 2.30 16.64; H132 4.58 1.63 17.75; H133 4.08 2.19 16.15", "the path's end": "Mg77 1.70 5.93 12.85; Mg79 4.28 4.44 12.85; Mg80 4.28 7.42 12.85; Mg82 6.84 2.97 12.88; Mg83 6.85 5.93 12.90; O91 3.41 5.93 14.01; O94 5.96 4.45 13.94; H103 5.91 4.32 14.89; H106 7.11 3.10 16.03; Si109 3.41 5.96 15.62; H110 2.41 6.91 16.20; H111 3.08 4.63 16.23; H112 4.72 6.36 16.21; C113 9.02 4.50 17.25; C114 7.52 4.79 17.07; C115 7.00 5.61 18.24; N116 6.71 3.59 16.83; C117 6.54 2.64 17.94; C118 5.23 2.89 18.68; C119 6.56 1.21 17.41; H120 9.21 3.91 18.14; H121 9.42 3.96 16.38; H122 9.59 5.43 17.34; H123 7.39 5.39 16.16; H124 7.15 5.09 19.20; H125 5.94 5.85 18.12; H126 7.56 6.55 18.30; H127 7.38 2.74 18.66; H128 4.39 2.78 17.99; H129 5.18 3.90 19.10; H130 5.11 2.17 19.50; H131 7.48 1.00 16.85; H132 6.50 0.49 18.23; H133 5.70 1.04 16.76"}, "notes_on_the_results": {"doubts": ["The path's start lies 0.45 eV above the adsorbed complex. No path up to it was converged, so a higher saddle may lie there. Or a much easier way may start from that complex.", "Another proposed path, which might be lower, came to nothing in DFT. It reacted in another way first."]}, "run_times": ["search for the step's paths with the learned potential PET-MAD and D3(BJ) (133 atoms): 8,045 s on 16 vCPUs (AMD EPYC).", "first guesses at the step's saddles with the learned potential PET-MAD and D3(BJ) (133 atoms): 729 s on 16 vCPUs (AMD EPYC).", "searches for saddles and their ends with a learned potential, and not DFT, 3 runs (133 atoms): 20 to 77 s each on one shared H100.", "turning groups about their bonds, with no energies: 3 s on 4 vCPUs (AMD EPYC).", "relaxations with a learned potential, and not DFT, 2 runs (111 to 133 atoms): 25 to 42 s each on one shared H100.", "checks of the proposed structures with the learned potential PET-MAD and D3(BJ), 2 runs (133 atoms): 133 to 283 s each on 8 vCPUs (Intel Xeon).", "r²SCAN+rVV10 relaxation in VASP, with the learned potential PET-MAD choosing the steps, 9 runs (108 to 133 atoms): 182 to 598 s each on 32 vCPUs (AMD EPYC, Intel Xeon).", "r²SCAN+rVV10 single point in VASP, after a rough start in RPBE, 14 runs (108 to 133 atoms): 207 to 327 s each on 32 vCPUs (AMD EPYC, Intel Xeon).", "r²SCAN+rVV10 relaxation of a molecule in VASP, with the learned potential PET-MAD choosing the steps, 3 runs (22 to 25 atoms): 247 to 618 s each on 8 vCPUs (AMD EPYC, Intel Xeon).", "r²SCAN+rVV10 single point of a molecule in VASP, after a rough start in RPBE, 3 runs (22 to 25 atoms): 181 to 354 s each on 8 vCPUs (AMD EPYC).", "r²SCAN+rVV10 search for saddles and their ends in VASP, with the learned potential PET-MAD choosing the steps, 3 runs (133 atoms): 2,156 to 15,706 s each on 32 vCPUs (AMD EPYC, Intel Xeon).", "search for the lowest product with the learned potential PET-MAD and D3(BJ) (133 atoms): 422 s on 16 vCPUs (AMD EPYC).", "rev-vdW-DF2 single point of a molecule in VASP, after a rough start in RPBE, 2 runs (22 to 25 atoms): 89 to 179 s each on 8 vCPUs (AMD EPYC).", "RPBE single point of a molecule in VASP, after a rough start in RPBE, 2 runs (22 to 25 atoms): 45 to 101 s each on 8 vCPUs (AMD EPYC).", "HSE06-D3(BJ) single point of a molecule in VASP, after a rough start in RPBE, 2 runs (22 to 25 atoms): 73 to 85 s each on 8 vCPUs (AMD EPYC).", "rev-vdW-DF2 single point in VASP, after a rough start in RPBE, 6 runs (108 to 133 atoms): 136 to 168 s each on 16 vCPUs (AMD EPYC, Intel Xeon).", "RPBE single point in VASP, after a rough start in RPBE, 6 runs (108 to 133 atoms): 105 to 138 s each on 16 vCPUs (AMD EPYC, Intel Xeon).", "HSE06-D3(BJ) single point in VASP, after a rough start in RPBE, 6 runs (108 to 133 atoms): 212 to 351 s each on 32 vCPUs (AMD EPYC, Intel Xeon).", "r²SCAN+rVV10 force constants by finite differences in VASP, 6 runs (108 to 133 atoms): 2,595 to 7,574 s each on 32 vCPUs (AMD EPYC, Intel Xeon).", "r²SCAN+rVV10 force constants by finite differences in VASP, 2 runs (22 to 25 atoms): 2,259 to 5,791 s each on 8 vCPUs (AMD EPYC)."]}